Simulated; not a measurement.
{"step": "Ni(Cp)* → Ni(cyclo[CCHCHCHCH])* + H*", "abbreviations": {"Cp": "cyclopentadienyl, C5H5"}, "face": "NiAl(110)", "about": "Part of a network of reactions for the thermal atomic layer deposition of NiAl on itself. The slab was cut from the crystal at rev-vdW-DF2's lattice (a = 2.881 Å), and is 6.2 Å thick, with its lowest 50% of atoms held and Al and Ni outermost. In rev-vdW-DF2 it had the lowest surface energy of 8 endings of 5 low-index faces that aren't polar, each in its smallest cell, at chemical potentials midway between those of the film's equilibria with its two neighbouring solids. In rev-vdW-DF2's tests of this slab with Cl, CO and an adatom, a finer k-mesh than the energies' moved an energy of adsorption by up to 0.02 eV (1.2%), a wider cell (where the site was the same) by 0.01 eV (1.1%), and more held layers by 0.04 eV (2.9%), where the percentages are of those energies' mean size.", "method": "Plane-wave PAW DFT in our DFT code. rev-vdW-DF2 made the structures and vibrations, from starts that learned potentials proposed, and r²SCAN+rVV10, optB88-vdW and RPBE are single points on those structures. optB88-vdW is close kin to rev-vdW-DF2, so their agreement shows little, and RPBE has no dispersion, so it binds large fragments too weakly. A star marks what is adsorbed. Each fragment is alone in its cell on a clean face, where a film that grows is crowded and rough. Energies are electronic, with no zero-point energy unless they say so. The slab is Al32Ni32, with its lowest 32 atoms held, in a cell of 0.94 nm² by 22.5 Å, with a dipole correction. Its k-mesh is 2×2 shifted for structures and 3×3 for energies, which are extrapolated from a Gaussian smearing of 0.2 eV. Each energy had a search for lower electronic states. rev-vdW-DF2's also tested for a magnet, and the other methods have spin only where it found one. Wavenumbers are with the slab held still, so by the reduced mass the stretch of a bond to one of its atoms is too low, by up to about half where that atom is much the lighter. Reactants and products are each at their lowest found, and apart, from runs that aren't among those timed here. Atoms count as bonded within 1.22 times the sum of their covalent radii plus 0.1 Å, and hollows of different stacking aren't told apart.", "search": "The learned potential PET-MAD began 18 scans and 40 guesses with the bonds half made, and refined the lowest, which it also tried at 24 other places. Another learned potential climbed from 32 copies of the lowest tops. DFT tried 3 of the lowest paths, and a lower one may exist. Moves between sites and conformers are taken to be faster than the step. One calculator jumped between all these structures, which is the likely cause of any warning on its trajectory's energy.", "known_errors": ["Against 15 barriers of small molecules on Ru, Rh, Ir and NiAl, derived from measurements (three are those of functionals that match molecular beams, one of them RPBE), the mean absolute error was 0.41 eV (46% of the mean size) in rev-vdW-DF2, 0.50 (55%) in r²SCAN+rVV10, 0.35 (39%) in optB88-vdW and 0.16 (18%) in RPBE. On average rev-vdW-DF2 put the 7 from the gas 0.56 eV (77%) too low, the 5 splittings on the surface 0.29 eV (31%) too low and the 3 recombinations 0.28 eV (22%) too high. In rev-vdW-DF2, 29 differences between them of over 0.2 eV (0.87 on average) were 58% off, and 86% had the right sign. So rev-vdW-DF2 missed our pass mark (0.2 eV and 25%, with differences under 50% off and 85% right in sign). RPBE met it. Trends between faces are barely tested. No measured case had a halogen, a precursor or a large ligand, or was on Mo or a silicide.", "In all 26 whole reactions that were checked against tabulated enthalpies (of metal halides, carbonyls and RuO₄), all four methods put the way from the gaseous precursor to the film too far uphill, by a mean 1.6 to 1.9 eV a molecule (47% to 57% of the mean size). Their spread doesn't show this error, and how it's shared among the steps is unknown.", "A random 162 steps were searched again on PET-MAD alone, about three times as hard and from another seed. In rev-vdW-DF2 its top was over 0.1 eV lower (about 14% of a typical barrier) in 24, and that much higher in 11. Only 10 of the lower ones were converged saddles that lead to the products, and those were at most 0.5 eV lower.", "As a test of the program alone, VASP made r²SCAN+rVV10 single points on the same structures for 1099 steps of smaller fragments without spin. Its barriers differed from our DFT code's by a mean 0.004 eV (0.6% of their mean size), and by at most 0.03."], "outcome": "The top is a saddle that was converged on DFT's forces, with a negative curvature along its mode. DFT relaxations from its two sides gave the structures before and after it. Those could stop at 0.05 eV/Å, so either may be a shelf and no true minimum.", "top_above_the_reactants_eV": {"rev-vdW-DF2": 1.9, "r²SCAN+rVV10": 1.9, "optB88-vdW": 1.97, "RPBE": 2.05, "range": "0.15 eV, 8% of their mean size (0.07 eV without RPBE)"}, "reaction_energy_eV": {"rev-vdW-DF2": 1.05, "r²SCAN+rVV10": 1.07, "optB88-vdW": 1.09, "RPBE": 1.27, "range": "0.22 eV, 20% of their mean size (0.04 eV without RPBE)", "signs": "agree"}, "rates": {"about": "By transition-state theory, at kT/h over the highest in free energy of the top and the two sides, with no tunnelling, diffusion or count of equivalent paths. Where two fragments meet, a constant is per site, and is to be multiplied by both coverages. The adsorbate's atoms vibrate harmonically on a rigid slab, with imaginary modes and those under 50 cm⁻¹ raised to that, which understates the entropy of what is loosely bound.", "°C": [200, 300, 400], "forward": {"rev-vdW-DF2_zero_point_change_to_the_top_eV": -0.18, "rev-vdW-DF2_prefactor_over_the_top_at_300_°C_per_s": "1.9e+12", "log10_rate_constant_per_s": {"rev-vdW-DF2": [-6.2, -2.9, -0.6], "r²SCAN+rVV10": [-6.2, -2.9, -0.6], "optB88-vdW": [-6.9, -3.5, -1.1], "RPBE": [-7.8, -4.2, -1.7], "range": [1.6, 1.3, 1.1], "range_without_RPBE": [0.7, 0.6, 0.5]}}, "backward": {"rev-vdW-DF2_zero_point_change_to_the_top_eV": -0.02, "rev-vdW-DF2_prefactor_over_the_top_at_300_°C_per_s": "1.1e+13", "log10_rate_constant_per_s": {"rev-vdW-DF2": [4.1, 5.7, 6.8], "r²SCAN+rVV10": [4.2, 5.8, 6.9], "optB88-vdW": [3.8, 5.4, 6.6], "RPBE": [4.8, 6.3, 7.3], "range": [1.0, 0.9, 0.7], "range_without_RPBE": [0.4, 0.4, 0.3]}}}, "in_rev-vdW-DF2": {"apart": {"Ni(Cp)*": "Ni to 2 Al and 2 Ni", "Ni(cyclo[CCHCHCHCH])*": "Ni to 2 Al and 2 Ni; C to 1 Al", "H*": "H to 1 Al and 2 Ni"}, "along_the_path": {"before": {"eV_against_the_top_on_the_structures_mesh": -1.71, "parting_C10–H11_Å": 1.09, "bonded": "Ni to 2 Al and 2 Ni"}, "top": {"eV_against_the_top_on_the_structures_mesh": 0.0, "parting_C10–H11_Å": 1.77, "bonded": "Ni to 2 Al and 1 Ni; C to 1 Ni; H to 1 Al and 1 Ni"}, "after": {"eV_against_the_top_on_the_structures_mesh": -0.44, "parting_C10–H11_Å": 2.43, "bonded": "Ni to 2 Al and 1 Ni; C to 1 Ni; H to 1 Al and 2 Ni"}}, "at_the_top": {"bonds_to_the_slab_Å": {"Ni1–Al(s)": [2.3, 2.3], "Ni1–Ni(s)": [2.52], "C10–Ni(s)": [1.94], "H11–Ni(s)": [1.52], "H11–Al(s)": [1.96]}, "own_bonds_Å": {"Ni1–C2": 2.12, "Ni1–C4": 2.2, "C2–C4": 1.42, "Ni1–C6": 2.19, "C4–C6": 1.43, "Ni1–C8": 2.09, "C6–C8": 1.42, "Ni1–C10": 2.0, "C2–C10": 1.45, "C8–C10": 1.46}, "bader_charge_e": -1.23, "bader_charges_e": {"Ni1": -0.54, "C2": -0.11, "C4": -0.09, "C6": -0.09, "C8": -0.12, "C10": -0.26}, "work_function_eV": {"clean": 4.89, "with_it": 4.34}, "d_band_centre_of_the_bonded_atoms_when_clean_eV": -1.53, "largest_move_of_a_slab_atom_Å": 0.54, "wavenumbers_cm-1": "574i 70 85 136 142 174 224 266 280 403 516 555 610 763 779 807 811 848 869 985 1017 1033 1098 1149 1255 1287 1376 1381 1691 3103 3118 3131 3143", "structure_Å": "Ni1 0.00 0.00 1.63; C2 0.35 -1.74 2.79; H3 -0.04 -2.73 2.58; C4 -0.21 -0.78 3.68; H5 -1.12 -0.92 4.25; C6 0.63 0.37 3.70; H7 0.47 1.27 4.29; C8 1.72 0.14 2.81; H9 2.55 0.82 2.62; C10 1.54 -1.15 2.18; H11 3.11 -1.29 1.38; Al(s) -0.62 -1.42 -0.07; Al(s) 1.12 1.07 -0.07; Ni(s) -1.44 1.02 -0.16; Ni(s) 2.03 -1.49 0.33; Al(s) 4.47 -1.34 -0.03"}}, "run_times": ["a search for a fragment's poses with the learned potential PET-MAD (75 atoms): 153 s on 16 vCPUs (AMD EPYC).", "a search for a step's saddles with the learned potential PET-MAD (75 atoms): 512 s on 16 vCPUs (AMD EPYC).", "rev-vdW-DF2 search for a saddle and its ends in our DFT code, with the learned potential PET-MAD choosing the steps, 2 runs (75 atoms): 315 to 398 s each on 16 vCPUs (AMD EPYC).", "rev-vdW-DF2 relaxation of a slab in our DFT code (64 atoms): 23 s on 16 vCPUs (AMD EPYC).", "rev-vdW-DF2 single point on a slab in our DFT code, with a search for lower electronic states, 3 runs (64 to 75 atoms): 11 to 178 s each on 16 vCPUs (AMD EPYC).", "r²SCAN+rVV10 single point on a slab in our DFT code, with a search for lower electronic states, 2 runs (64 to 75 atoms): 71 to 75 s each on 16 vCPUs (AMD EPYC).", "optB88-vdW single point on a slab in our DFT code, with a search for lower electronic states, 2 runs (64 to 75 atoms): 18 to 27 s each on 16 vCPUs (AMD EPYC).", "RPBE single point on a slab in our DFT code, with a search for lower electronic states, 2 runs (64 to 75 atoms): 17 to 19 s each on 16 vCPUs (AMD EPYC).", "searches for saddles and their ends with a learned potential, and not DFT (75 atoms): 13 s on one shared H100.", "rev-vdW-DF2 force constants of an adsorbate by finite differences in our DFT code, 2 runs (75 atoms): 250 to 306 s each on 16 vCPUs (AMD EPYC)."]}